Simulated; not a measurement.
{"property": "how strain changes a hop's barrier", "host": "fluorite-type CaF2", "formula": "CaF2", "defect": "an interstitial Ta", "symbol": "Ta_i", "method": "Plane-wave PAW DFT, in a supercell of 120 sites with one k-point away from Γ, Gaussian smearing of 0.01 eV and no symmetry, at 0 K and without vibrations, dispersion or spin–orbit coupling. The starts are the lowest form and the highest saddle of the lowest path for long-range travel that a search with elastic bands had found in r²SCAN, without strain and with an older build. r²SCAN relaxed the atoms to 0.005 eV/Å without strain, and to 0.01 at each strain of the series. The saddle, to twice those forces, came from a minimum-mode search that tested its curvature and order once but not its ends, and was mostly followed by relaxations across that mode and our own Newton steps along it. HSE06 and PBEsol each moved the atoms again, without strain. Each method has its own lattice and elastic constants, and its cutoff's middle is 570 eV in r²SCAN, 510 eV in HSE06 and 510 eV in PBEsol. Each relaxed cell was searched for lower electronic states, with an open shell's net spin held. A strained one starts from the unstrained structure and magnetic order, so another form may come lower under strain. Dipoles come from the stress less the perfect supercell's, averaged over the defect's own symmetry. Charged formation energies have Kumagai and Oba's correction, with r²SCAN's static permittivity and its slope in the strain. Their dipoles take the band edge's own slope, in place of the program's estimated offset. A barrier is a plain difference of energies.", "known_error": "This kind missed its check against measurements. The main methods missed five measured migration volumes, all small, by 93% of their mean size on average. Only one was in a host with a gap, germanium, where r²SCAN has the right sign but over twice the size. No saddle's anisotropy was checked. A migration volume can depend on the supercell's size, mostly in oxides and Ge. In r²SCAN a larger supercell changed 13 of 77 migration volumes by over 10% and 0.5 Å³, with a median of 19% among those. Ten of them were among the 32 in oxides, and two among the five in Ge.", "definitions": "Strain and stress are positive in tension. The conventional cell's a lies along x and its b in the plane of x and y, and tensors are listed as xx, yy, zz, yz, xz and xy. The elastic dipole is minus the formation energy's slope in the strain, with the atoms' chemical potentials fixed. The relaxation volume is that energy's slope in the pressure, where 1 Å³ is 6.24 meV/GPa. It's the crystal's change of volume at a fixed number of sites. An atom's listed neighbours are only its nearest, and may leave out bonds that are over about a tenth longer. A charged defect's values depend on where its electrons go, and have the Fermi level tied to the valence band's top unless they name the conduction band. Where a strain splits either edge, dipoles and slopes take its mean. The barrier is the saddle's energy over the lowest form's, which needn't lie beside it, and leaves out the defect's formation. The migration dipole is the saddle's less the mean over the lowest form's orientations, and a positive migration volume means that pressure raises the barrier. Under biaxial strain the crystal is a film on the named plane with a free face, and under uniaxial stress a bar along the named direction with free sides, both by linear elasticity. Planes or directions that are alike in r²SCAN are listed apart where another method tells them apart. They may be alike only by chance. Otherwise that method's state has less symmetry, or a slight distortion was averaged away in r²SCAN, and then which of them is singled out is arbitrary. Slopes are for the printed orientation under each equivalent plane or direction. The series takes at each sign the one that lowers the energy most, as if the defect could turn, and does so for the form and the saddle separately, so it gives the easiest copy of this hop, which needn't be enough for long-range travel. The barrier's slopes hold only while a strain splits the lowest form's orientations by less than kT.", "notes": ["This charge needn't be the stable one at a given Fermi level.", "All the methods share a supercell and k-point that needn't have the host's symmetry. Where an unpaired electron has nearly equal orbitals to choose from, that can pick one or turn the dipole.", "At a biaxial strain of +1% in r²SCAN, the saddle may have changed its form, as an atom moved 0.38 Å.", "At a biaxial strain of +2% in r²SCAN, the saddle may have changed its form, as an atom moved 0.42 Å.", "At some strains the program doubted the state or energy of the saddle (changed_orbitals)."], "host_crystal": {"space_group": "Fm-3m", "a_b_c_Å": {"r²SCAN": [5.438, 5.438, 5.438], "HSE06": [5.468, 5.468, 5.468], "PBEsol": [5.42, 5.42, 5.42]}, "volume_per_atom_Å3": {"r²SCAN": 13.4, "HSE06": 13.62, "PBEsol": 13.27}, "bulk_modulus_GPa": {"r²SCAN": 89, "HSE06": 83, "PBEsol": 86}, "elastic_constants_in_r²SCAN_GPa": {"C11": 172, "C12": 48, "C44": 35}, "band_gap_eV": {"r²SCAN": 8.03, "HSE06": 9.34, "PBEsol": 7.24}, "gap_under_pressure_meV_per_GPa": {"r²SCAN": 67.1, "HSE06": 76.0, "PBEsol": 67.5}}, "lowest_form": {"charge": 2, "net_spin_μB": 1, "structure_in_r²SCAN": {"point_group_within_0.04_Å": "4/mmm", "in_words": "One Ta lies between the sites, with 8 F at 2.21 to 2.22 Å and 6 Ca at 2.92 to 2.98 Å. The largest moments, in μB, are 0.71 on Ta.", "nearest_atoms_Å": ["Ta 0.00 0.00 0.00", "F 1.26 -1.29 -1.29", "F 1.26 -1.29 1.29", "F -1.26 -1.29 -1.29", "F 1.26 1.29 1.29", "F -1.26 1.29 -1.29", "F -1.26 -1.29 1.29", "F -1.26 1.29 1.29", "F 1.26 1.29 -1.29", "Ca 2.92 0.01 0.01", "Ca -2.92 -0.01 -0.01", "Ca 0.00 2.98 0.00", "Ca 0.00 0.00 -2.98", "Ca 0.00 0.00 2.98", "Ca 0.00 -2.98 0.00"]}, "Bader_charges_and_volumes_in_r²SCAN": "Ta +1.72 e and 12.4 Å³; the perfect host's Ca +1.69 e and 11.3 Å³; the perfect host's F -0.85 e and 14.4 Å³", "elastic_dipole_eV": {"r²SCAN": [10.4, 12.0, 12.0, 0.0, 0.0, 0.0], "HSE06": [9.8, 11.4, 11.4, 0.0, 0.0, 0.0], "PBEsol": [10.7, 11.9, 10.7, 0.0, 0.0, 0.0]}, "relaxation_volume_Å3": {"r²SCAN": 20.6, "HSE06": 20.8, "PBEsol": 20.6}, "relaxation_volume_with_the_Fermi_level_at_the_conduction_band_Å3": {"r²SCAN": 42.1, "HSE06": 45.2, "PBEsol": 42.3}}, "saddle": {"charge": 2, "net_spin_μB": 1, "structure_in_r²SCAN": {"point_group_within_0.04_Å": "1", "in_words": "One Ta has 7 F at 2.02 to 2.34 Å and 1 Ca at 2.68 Å, and lies 0.85 Å from a site of Ca, which in the perfect crystal has 8 neighbours at a mean 2.35 Å. One F lies between the sites, with 1 Ta at 2.02 Å, 2 Ca at 2.34 to 2.40 Å and 1 F at 2.36 Å. One F lies between the sites, with 1 Ta at 2.22 Å, 2 Ca at 2.28 to 2.30 Å and 3 F at 2.49 to 2.58 Å. A site of F, which in the perfect crystal has 4 neighbours at a mean 2.35 Å, is empty, with 3 Ca at 2.40 to 2.45 Å and 1 Ta at 2.47 Å from its middle. A site of F, which in the perfect crystal has 4 neighbours at a mean 2.35 Å, is empty, with 4 Ca at 2.44 to 2.54 Å from its middle. A site of F, which in the perfect crystal has 4 neighbours at a mean 2.35 Å, is empty, with 1 Ca at 2.46 Å, 1 Ca at 2.70 Å, 1 Ca at 2.94 Å and 1 Ta at 3.08 Å from its middle. In all, the count of empty sites is 3, and that of guests and atoms off their own sites 5. The host's other largest moves are F by 0.61 Å, Ca by 0.59 Å, F by 0.57 Å and F by 0.44 Å. The largest moments, in μB, are 0.68 on Ta.", "nearest_atoms_Å": ["F 2.46 0.49 -0.90", "F 0.28 -0.77 -0.68", "F -1.22 -0.18 1.53", "Ca -1.51 0.65 -0.64", "Ta 0.81 0.96 -1.96", "F 1.60 -0.74 -2.90", "F 1.68 2.66 -2.88", "F -1.54 2.56 0.34", "F 1.13 2.51 -0.44", "Ca -2.88 1.24 1.73", "F -0.90 2.26 -2.42", "Ca 0.21 -1.90 1.32", "F -1.04 -0.25 -2.73", "Ca 2.99 0.97 1.33", "F 4.37 -0.49 0.09", "Ca 3.00 -1.80 -1.39", "Ca 0.27 1.05 4.04", "Ca -2.65 -1.85 4.13", "Ca -2.67 -2.06 -1.52"]}, "Bader_charges_and_volumes_in_r²SCAN": "Ta +1.76 e and 15.7 Å³; F -0.79 e and 12.0 Å³; F -0.82 e and 13.5 Å³", "elastic_dipole_eV": {"r²SCAN": [17.0, 22.5, 15.3, 2.7, -2.7, 0.0], "HSE06": [17.8, 22.1, 15.4, 2.7, -3.0, 0.3], "PBEsol": [16.9, 21.9, 15.6, 2.6, -2.8, 0.0]}, "relaxation_volume_Å3": {"r²SCAN": 32.7, "HSE06": 35.5, "PBEsol": 33.6}, "relaxation_volume_with_the_Fermi_level_at_the_conduction_band_Å3": {"r²SCAN": 54.2, "HSE06": 59.9, "PBEsol": 55.2}}, "hop": {"largest_moves_between_its_ends": "Ca by (-2.6, 0.0, -2.6) Å", "barrier_eV": {"r²SCAN": 3.01, "HSE06": 2.94, "PBEsol": 2.93}, "migration_dipole_eV": {"r²SCAN": [5.6, 11.1, 3.9, 2.7, -2.7, 0.0], "HSE06": [7.1, 11.4, 4.7, 2.7, -3.0, 0.3], "PBEsol": [5.9, 10.8, 4.6, 2.6, -2.8, 0.0]}, "migration_volume_Å3": {"r²SCAN": 12.3, "HSE06": 14.8, "PBEsol": 13.1}, "slopes_of_the_barrier": {"meV_per_%_of_biaxial_strain": {"(0 0 1)": {"r²SCAN": -145, "HSE06": -160, "PBEsol": -141}, "(0 1 0)": {"r²SCAN": -33, "HSE06": -58, "PBEsol": -43}, "(1 0 0)": {"r²SCAN": -118, "HSE06": -124, "PBEsol": -121}}, "meV_per_%_of_strain_under_uniaxial_stress": {"[1 1 0]": {"r²SCAN": -39, "HSE06": -46, "PBEsol": -36}, "[1 -1 0]": {"r²SCAN": -38, "HSE06": -37, "PBEsol": -36}, "[1 0 -1]": {"r²SCAN": -49, "HSE06": -60, "PBEsol": -53}, "[0 1 1]": {"r²SCAN": -72, "HSE06": -72, "PBEsol": -70}, "[1 0 1]": {"r²SCAN": 32, "HSE06": 30, "PBEsol": 31}, "[0 1 -1]": {"r²SCAN": 9, "HSE06": 8, "PBEsol": 8}}}, "classical_rates_with_an_assumed_prefactor_of_1e13_per_s": {"at_400_°C": {"log10_of_hops_per_s": {"r²SCAN": -9.5, "HSE06": -9.0, "PBEsol": -8.9}, "factor_at_1_GPa_of_pressure": {"r²SCAN": 0.27, "HSE06": 0.2, "PBEsol": 0.24}, "range_of_the_methods_in_decades": 0.6}}}, "agreement_of_the_methods": "Each of the defect's volumes and slopes has 3 methods. Of the 14 that aren't close to zero, they agree on every sign, and their range is a median 9% of the largest size.", "series_in_r²SCAN": {"hydrostatic_pressure": {"volume_change_%": [-1.5, 0.0, 1.5], "pressure_GPa": [1.39, 0.0, -1.29], "lowest_form": {"mean_distance_from_Ta_to_its_8_nearest_F_Å": [2.21, 2.215, 2.22]}, "saddle": {"mean_distance_from_Ta_to_its_6_nearest_F_Å": [2.135, 2.14, 2.143]}, "barrier_eV": [3.11, 3.009, 2.904]}, "biaxial_strain_on_(0 0 1)_unless_another_is_named": {"strain_%": [-2.0, -1.0, 0.0, 1.0, 2.0], "stress_GPa": [-4.1, -1.99, 0.0, 1.87, 3.64], "volume_change_per_unit_strain": 1.44, "lowest_form": {"plane": ["(0 0 1)", "(0 0 1)", null, "(1 0 0)", "(1 0 0)"], "mean_distance_from_Ta_to_its_8_nearest_F_Å": [2.206, 2.211, 2.215, 2.22, 2.224]}, "saddle": {"plane": ["(0 1 0)", "(0 1 0)", null, "(0 0 1)", "(0 0 1)"], "mean_distance_from_Ta_to_its_6_nearest_F_Å": [2.135, 2.137, 2.14, 2.132, 2.138]}, "barrier_eV": [3.045, 3.039, 3.009, 2.865, 2.695]}, "uniaxial_stress_along_[1 1 0]_unless_another_is_named": {"strain_%": [-1.0, 0.0, 1.0], "stress_GPa": [-1.04, 0.0, 1.02], "volume_change_per_unit_strain": 0.38, "lowest_form": {"direction": ["[1 1 0]", null, "[0 1 1]"], "mean_distance_from_Ta_to_its_8_nearest_F_Å": [2.214, 2.215, 2.216]}, "saddle": {"direction": ["[1 0 1]", null, "[0 1 1]"], "mean_distance_from_Ta_to_its_6_nearest_F_Å": [2.141, 2.14, 2.14]}, "barrier_eV": [2.978, 3.009, 2.943]}}, "run_times": ["r²SCAN relaxation and search for lower states of the perfect supercell, in the DFT code (120 atoms): 142 s on 8 vCPUs (AMD EPYC).", "r²SCAN relaxation and search for lower states, in the DFT code (121 atoms): 502 s on 8 vCPUs (AMD EPYC 9755).", "r²SCAN relaxations and searches for lower states under strain of the perfect supercell, in the DFT code, 7 runs (120 atoms): 178 to 493 s each on 8 vCPUs (AMD EPYC).", "r²SCAN relaxations and searches for lower states under strain, in the DFT code (121 atoms): 4,386 s on 8 vCPUs (AMD EPYC 9755).", "r²SCAN saddle search and search for lower states, in the DFT code (121 atoms): 1,593 s on 8 vCPUs (AMD EPYC 9755).", "r²SCAN saddle searches and searches for lower states under strain, in the DFT code (121 atoms): 5,941 s on 8 vCPUs (AMD EPYC 9755).", "HSE06 relaxation and search for lower states of the perfect supercell, in the DFT code (120 atoms): 22 s on one H200.", "HSE06 relaxation and search for lower states, in the DFT code (121 atoms): 60 s on one H100.", "HSE06 saddle search and search for lower states, in the DFT code (121 atoms): 43 s on one H100.", "PBEsol relaxation and search for lower states of the perfect supercell, in the DFT code (120 atoms): 75 s on 8 vCPUs (AMD EPYC).", "PBEsol relaxation and search for lower states, in the DFT code (121 atoms): 499 s on 8 vCPUs (AMD EPYC 9755).", "PBEsol saddle search and search for lower states, in the DFT code (121 atoms): 197 s on 8 vCPUs (AMD EPYC 9755)."]}